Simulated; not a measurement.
{"formula": "BaSr3Ti4O12", "space_group": "I4mm", "property": "large polarons", "method": {"name": "r²SCAN, by Fröhlich's model and Feynman's solution of it, from the band masses, the Born charges and the vibrations at Γ", "program": "dft", "known_error": "In our tests on six simple semiconductors and halides, the electrons' coupling lay within 20% of the value that follows from measurements in five (listed by Devreese, arXiv:cond-mat/0004497) and was half of it in CuCl (whose measured phonon we took from memory), and holes, edges of d or f bands and compounds of Pb, Bi or Po weren't tested."}, "notes": ["Masses are in electron masses, at the polar phonons' energy from each band edge, and α is the Fröhlich coupling. The model leaves out short-range forces, which can trap a carrier whatever its α.", "The remaining notes are on the crystal's structure and ground state.", "The gap in r²SCAN is typically 20 to 30% too narrow, by our tests."], "caution": "Some of these results are doubtful; see the notes after them.", "structure": {"cell": {"a": 7.844, "c": 7.927}, "sites": [["Ba", "2a", 0, 0, 0.0004], ["Sr", "2a", 0, 0, 0.4955], ["Sr", "4b", 0, 0.5, 0.4962], ["Ti", "8c", 0.2497, 0.2497, 0.744], ["O", "8c", 0.2472, 0.2472, 0.5089], ["O", "8d", 0.2512, 0, 0.2589], ["O", "8d", 0.2527, 0, 0.7565]], "relaxed_in": "r²SCAN", "starting_structure": "an ordered model of a disordered alloy, made by putting other elements into a structure from the Materials Project or the Crystallography Open Database and relaxing it with the learned potential PET-OMat"}, "values": {"electron_frohlich_coupling": null, "electron_polaron_binding_meV": null, "electron_polaron_mass_m_e": null, "hole_frohlich_coupling": null, "hole_polaron_binding_meV": null, "hole_polaron_mass_m_e": null, "mean_longitudinal_polar_phonon_meV": null}, "ground_state": {"method": "r²SCAN", "program": "dft", "energy_above_hull_meV_per_atom": 5, "magnetic_order": "none"}, "notes_on_the_results": {"notes": ["A vibration at Γ is imaginary, at 67i cm⁻¹, so the crystal would distort. That vibration's kinetic energy is 62% O and 33% Ti.", "ε∞ is 5.52. What follows is for the undistorted crystal, and leaves out any vibration that stays imaginary with the long wave's own field. By the others, 1/ε∞ − 1/ε₀, as a mean over directions, is 0.191. The longitudinal polar modes that screen most lie between 58 and 94 meV. Of all this, only ε∞ counts as a value.", "Electrons: the conductivity mass is 0.67, and α uses ⟨√m⟩² = 0.81. Summed over the polar modes, α is 3.36, and with a mean phonon of 52 meV the length √(ħ/2mω) is 9.4 Å. The polaron is bound by 185 meV, and its mass is 1.6. With the band's anisotropy, the coupling is taken to add to the polaron's mass as α = 3.85 would in a round band. By direction and band, the masses run from about 0.44 to 4.3 or more, so one mass stands for them only roughly. None of these numbers for the electrons counts as a value, since the crystal would distort.", "Holes: the conductivity mass is 1.4, and α uses ⟨√m⟩² = 1.7. Summed over the polar modes, α is 4.81, and with a mean phonon of 52 meV the length √(ħ/2mω) is 6.6 Å. The polaron is bound by 270 meV, and its mass is 7.6. With the band's anisotropy, the coupling is taken to add to the polaron's mass as α = 5.69 would in a round band. By direction and band, the masses run from about 0.84 to 9.1 or more, so one mass stands for them only roughly. The polaron's mass is unsure, since at so strong a coupling it rises steeply with any error in α, and the carrier may trap itself. None of these numbers for the holes counts as a value, since the crystal would distort."]}, "run_times": {"this_property": ["r²SCAN DFPT Γ-point phonons, permittivity and Born charges with their ground state (20 atoms, 4×4×4 k-mesh, 4×4×4 k-mesh for the density and further k-points of its own for the field's response): 5 s on one H100 GPU.", "r²SCAN single point with band energies, 2 runs (20 atoms, 32 k-points, bands at 49 k-points): 10 to 13 s each on 16 vCPUs (AMD EPYC).", "Together these used 6.1 vCPU-minutes and 5 s of an H100."]}}